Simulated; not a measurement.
{"material": "amorphous Si₆₀B₄₀ oxynitride with 39% N", "family": "silicate glasses and oxynitrides", "design": {"base": "Si", "second": "B", "second_percent": 40, "third": null, "third_percent": 0, "fourth": null, "fourth_percent": 0, "nitrogen": 39}, "nominal_atomic_percent": {"B": 15.96, "N": 23.44, "O": 36.66, "Si": 23.94}, "method": "One cell of this glass, which learned potentials quenched from the melt and DFT then relaxed. One cell's values scatter about the glass's. Springs kept the hot anions from pairing. So fast a quench leaves more disorder than a real glass has, and the composition may really crystallise or unmix. VASP then calculated the cells in r²SCAN+rVV10 at one k-point, without spin. A cell counts as relaxed if no force is over 0.15 eV/Å. A learned potential proposes how the ions follow a strain or a field, and directions in which it slides are pinned. That can leave one cell's modulus a fifth too high. The moduli are Voigt's averages, an upper bound. Neighbours are counted within 1.32 times the cation's usual distance to its three nearest anions, and their means are over the cations. The mean bond length averages each kind of bond's median. The formation energy is from the elements' crystals and molecules, whose runs had their own cutoff and k-meshes, with no correction. The electrons' responses are plain r²SCAN's. The spectrum is of independent electrons on a finer mesh, with the empty bands raised by HSE06's shift. Tauc's line is fitted where α is 30,000 to 200,000 per cm, and no gap is given where it ends well below the cells' lowest transitions. The index is at 633 nm, from ε∞ in a finite field, with that spectrum's dispersion.", "check_against_measurements": {"summary": "Against measurements on dense films and bulk glasses of oxides and oxynitrides, this method's mean error, and its root-mean-square error in a change, were: density 1% low and 5% (45 cases); Young's modulus 18% low and 21% (29 cases); index 1% high and 3% (34 cases); dielectric constant κ 3% low and 37% (76 cases); Tauc gap 13% low and 23% (31 cases, and 1 with no value). Over amorphous materials of all sorts, they were 1% high and 2% for 50 bond lengths, and 1% high and 13% for 53 coordination numbers. No formation energy or thermal conductivity was compared.", "properties": {"density": {"bar": "met", "least_change_taken_as_resolved": "12%"}, "Young's modulus": {"bar": "missed, with an error in a change of 21% (23% among films), against a bar of 11% and 64% for predicting no change", "least_change_taken_as_resolved": "26%"}, "refractive index": {"bar": "missed, with an error in a change of 4.1% among films, against a bar of 3.5% and 19% for predicting no change", "least_change_taken_as_resolved": "7%"}, "dielectric constant κ": {"bar": "missed, with an error in a change of 37% (45% among films), against a bar of 15% and 90% for predicting no change", "least_change_taken_as_resolved": "57%"}, "Tauc gap": {"bar": "missed, with an error in a change of 23%, against a bar of 9% and 39% for predicting no change", "least_change_taken_as_resolved": "26%"}, "mean bond length": {"bar": "missed, with an error in a change of 2.7% among films, against a bar of 2% and 22% for predicting no change", "least_change_taken_as_resolved": "4%"}, "mean coordination number": {"bar": "missed, with an error in a change of 13% (15% among films), against a bar of 10% and 69% for predicting no change", "least_change_taken_as_resolved": "17%"}}}, "caution": "Some of these results are doubtful; see the notes after them.", "atoms_in_the_cell": {"B": 16, "N": 24, "O": 36, "Si": 24}, "density_g_per_cm3": 2.394, "youngs_modulus_gpa": 118.838, "mean_coordination": 3.625, "mean_bond_length_angstrom": 1.591, "formation_energy_ev_per_atom": -2.028, "bulk_modulus_gpa": 80.121, "shear_modulus_gpa": 47.429, "failures": [], "structure_from_the_learned_potential": {"cubic_cell_side_angstrom": 10.688, "positions_angstrom": {"B": [[7.423, 7.658, 9.106], [1.248, 1.428, 3.407], [0.713, 5.012, 8.786], [3.479, 0.202, 3.085], [10.533, 2.468, 2.027], [7.612, 2.826, 9.38], [1.031, 7.092, 10.381], [9.338, 4.282, 3.457], [1.861, 10.238, 4.957], [9.575, 1.892, 10.437], [2.684, 7.625, 3.421], [6.845, 5.252, 2.962], [4.183, 3.51, 5.61], [10.289, 6.078, 0.443], [8.964, 1.016, 8.215], [7.83, 7.576, 2.863]], "N": [[0.46, 5.858, 10.008], [10.637, 9.641, 2.516], [1.301, 7.249, 3.713], [9.456, 3.399, 2.348], [8.637, 6.105, 6.203], [3.891, 4.769, 5.926], [1.302, 2.522, 2.516], [9.165, 0.005, 7.161], [10.352, 5.104, 4.014], [6.065, 1.897, 2.988], [0.311, 7.298, 0.985], [6.108, 6.356, 5.662], [2.235, 0.445, 3.837], [6.864, 4.314, 1.731], [3.822, 7.256, 4.297], [8.573, 2.945, 10.428], [3.796, 0.453, 1.677], [5.501, 4.78, 3.628], [4.793, 10.577, 3.734], [6.716, 0.958, 5.793], [10.236, 1.487, 0.974], [8.018, 4.894, 4.023], [7.83, 1.946, 8.223], [0.495, 9.982, 5.364]], "O": [[8.663, 7.131, 8.883], [1.844, 7.896, 9.647], [2.258, 1.794, 10.449], [6.423, 10.488, 1.071], [4.445, 2.345, 5.146], [9.787, 1.114, 9.305], [2.594, 8.46, 2.324], [2.387, 4.825, 3.271], [5.087, 8.758, 6.307], [2.112, 4.259, 0.653], [10.6, 1.259, 3.784], [7.758, 8.723, 2.188], [0.857, 3.587, 9.133], [5.195, 2.266, 7.633], [3.19, 10.166, 9.747], [1.06, 9.935, 8.086], [4.043, 3.26, 1.966], [0.86, 9.976, 0.075], [9.12, 5.503, 0.845], [7.539, 8.853, 6.124], [6.464, 7.503, 8.142], [8.644, 10.381, 4.429], [6.933, 3.697, 6.329], [10.284, 8.019, 7.085], [4.845, 1.452, 10.163], [2.064, 5.359, 8.244], [8.94, 9.971, 0.308], [6.887, 6.644, 2.679], [1.47, 5.488, 5.707], [10.365, 5.298, 7.836], [3.13, 7.215, 6.874], [3.671, 3.626, 9.295], [2.842, 9.554, 5.577], [6.4, 3.49, 9.514], [7.077, 8.33, 10.251], [8.904, 7.507, 3.758]], "Si": [[9.154, 6.164, 4.591], [1.254, 5.613, 4.129], [8.407, 4.014, 1.09], [2.481, 3.686, 2.103], [5.573, 3.486, 2.495], [5.452, 0.464, 2.166], [3.692, 8.229, 5.753], [6.367, 7.822, 6.562], [2.602, 5.689, 6.818], [7.963, 10.405, 5.906], [0.877, 8.177, 2.298], [4.767, 5.856, 4.688], [10.605, 9.623, 6.977], [7.315, 5.118, 5.693], [7.532, 9.338, 0.737], [9.538, 6.635, 7.578], [5.568, 1.208, 4.505], [10.196, 10.375, 4.011], [2.194, 3.353, 9.982], [3.466, 0.757, 0.026], [10.333, 10.458, 0.994], [1.735, 9.501, 9.505], [4.991, 2.734, 9.184], [6.691, 2.207, 6.982]]}}, "structure_relaxed_by_dft": {"cubic_cell_side_angstrom": 10.686, "positions_angstrom": {"B": [[7.422, 7.663, 9.106], [1.261, 1.434, 3.409], [0.696, 5.009, 8.791], [3.472, 0.186, 3.082], [10.529, 2.459, 2.042], [7.62, 2.826, 9.384], [1.03, 7.078, 10.372], [9.342, 4.274, 3.456], [1.858, 10.239, 4.962], [9.588, 1.895, 10.435], [2.684, 7.629, 3.42], [6.842, 5.252, 2.966], [4.185, 3.496, 5.635], [10.282, 6.076, 0.447], [8.968, 1.014, 8.214], [7.823, 7.578, 2.857]], "N": [[0.443, 5.85, 10.006], [10.634, 9.647, 2.519], [1.295, 7.255, 3.715], [9.447, 3.388, 2.353], [8.634, 6.115, 6.195], [3.892, 4.759, 5.944], [1.311, 2.528, 2.521], [9.161, 0.001, 7.161], [10.36, 5.093, 4.005], [6.06, 1.896, 2.993], [0.322, 7.291, 0.987], [6.101, 6.351, 5.666], [2.235, 0.447, 3.843], [6.86, 4.308, 1.736], [3.818, 7.257, 4.298], [8.588, 2.952, 10.424], [3.79, 0.432, 1.666], [5.501, 4.768, 3.646], [4.79, 10.566, 3.73], [6.715, 0.956, 5.796], [10.238, 1.486, 0.979], [8.02, 4.897, 4.022], [7.831, 1.941, 8.226], [0.486, 9.992, 5.361]], "O": [[8.663, 7.132, 8.881], [1.837, 7.887, 9.634], [2.261, 1.791, 10.443], [6.424, 10.505, 1.06], [4.445, 2.342, 5.14], [9.799, 1.115, 9.3], [2.587, 8.469, 2.316], [2.397, 4.835, 3.267], [5.09, 8.766, 6.297], [2.104, 4.263, 0.652], [10.594, 1.275, 3.77], [7.73, 8.734, 2.194], [0.852, 3.574, 9.126], [5.193, 2.284, 7.629], [3.195, 10.16, 9.722], [1.058, 9.937, 8.085], [4.047, 3.259, 1.96], [0.877, 9.964, 0.082], [9.108, 5.507, 0.86], [7.542, 8.846, 6.111], [6.47, 7.511, 8.135], [8.634, 10.385, 4.423], [6.944, 3.695, 6.322], [10.286, 8.014, 7.07], [4.848, 1.454, 10.157], [2.053, 5.359, 8.25], [8.943, 9.964, 0.311], [6.876, 6.646, 2.688], [1.478, 5.495, 5.707], [10.351, 5.289, 7.828], [3.15, 7.205, 6.878], [3.67, 3.632, 9.301], [2.829, 9.552, 5.595], [6.404, 3.492, 9.521], [7.08, 8.329, 10.255], [8.926, 7.489, 3.721]], "Si": [[9.169, 6.161, 4.587], [1.256, 5.617, 4.129], [8.405, 4.016, 1.092], [2.485, 3.69, 2.101], [5.572, 3.486, 2.502], [5.444, 0.467, 2.162], [3.689, 8.232, 5.755], [6.363, 7.82, 6.554], [2.607, 5.682, 6.828], [7.96, 10.401, 5.905], [0.87, 8.18, 2.298], [4.756, 5.848, 4.695], [10.602, 9.622, 6.972], [7.314, 5.12, 5.679], [7.526, 9.348, 0.738], [9.533, 6.636, 7.571], [5.563, 1.2, 4.51], [10.188, 10.386, 4.008], [2.19, 3.351, 9.98], [3.467, 0.747, 0.019], [10.341, 10.457, 0.991], [1.739, 9.491, 9.496], [4.993, 2.743, 9.187], [6.697, 2.208, 6.984]]}}, "notes_on_the_results": {"known_limit": "Over the 6 cells of amorphous Si₆₀B₄₀ oxynitride with 39% N, 13 of the 96 B atoms have only two neighbours. The learned potential's fast quench often leaves such atoms, so boron's coordination here, and the properties that depend on it, needn't be a real glass's."}, "run_times": ["melt and quench on the learned potential PET-MAD-S 1.6 (with VASP's single points, to correct its pressure), 6 runs (98 to 103 atoms): 3,813 to 8,806 s each on 4 vCPUs (AMD EPYC, Intel Xeon).", "r²SCAN+rVV10 relaxation in VASP, 6 runs (98 to 103 atoms): 260 to 529 s each on 16 vCPUs (AMD EPYC, Intel Xeon).", "r²SCAN response to a field in VASP, 4 runs (98 to 103 atoms): 582 to 1,267 s each on 16 vCPUs (AMD EPYC, Intel Xeon).", "r²SCAN+rVV10 force constants in VASP, 4 runs (98 to 103 atoms): 425 to 671 s each on 16 vCPUs (AMD EPYC, Intel Xeon).", "r²SCAN+rVV10 elastic constants in VASP, 6 runs (98 to 103 atoms): 801 to 1,180 s each on 16 vCPUs (AMD EPYC, Intel Xeon).", "HSE06 levels in VASP, 4 runs (98 to 103 atoms): 124 to 133 s each on 16 vCPUs (AMD EPYC).", "r²SCAN optical spectrum in VASP, 4 runs (98 to 103 atoms): 379 to 1,150 s each on 16 vCPUs (AMD EPYC, Intel Xeon)."]}